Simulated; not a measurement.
{"formula": "TaRu2P", "space_group": "Cmcm", "property": "Bader charges", "method": {"name": "r²SCAN, with Bader's analysis of the density", "program": "our DFT code", "known_error": "In our tests on over 100 crystals, our DFT code's and VASP's mean charges of an element differed by 0.01 e in the median, and by about 0.3 e at most, in perchlorates, where our DFT code's match a calculation with all the electrons."}, "notes": ["A Bader charge is not an oxidation state: in a salt it's usually smaller, and in an alloy it also counts how the atoms share the space.", "Our own script averages the atoms' charges, and gives any maximum of the density on a bond between two like atoms of a non-metal or metalloid to those atoms.", "Electrons between the atoms, as in an electride, count as an atom's unless the density has a maximum there.", "The values leave out spin–orbit coupling."], "caution": "The crystal's structure or ground state is in some doubt; see the notes after the results.", "values": {"mean_charges_e": {"Ta": 1.46, "Ru": -0.41, "P": -0.63}, "mean_basin_volumes_Å3": {"Ta": 13.2, "Ru": 15.2, "P": 12.7}}, "structure": {"cell": {"a": 3.706, "b": 9.095, "c": 6.683}, "sites": [["Ta", "4c", 0, 0.0561, 0.25], ["Ru", "8f", 0, 0.3599, 0.0433], ["P", "4c", 0, 0.7749, 0.25]], "relaxed_in": "r²SCAN", "starting_structure": "a calculated one from the Alexandria database"}, "ground_state": {"method": "r²SCAN", "program": "our DFT code", "energy_above_hull_meV_per_atom": 54, "magnetic_order": "none"}, "notes_on_the_results": {"notes": ["The remaining notes are on the crystal's structure and ground state.", "The crystal lies 54 meV per atom above another structure of this formula, one built by analogy with a form of TaNi₂P, in space group Pnma."]}, "run_times": {"this_property": ["Our DFT code, r²SCAN single point with Bader charges (8 atoms, 800 k-points): 37 s on 4 vCPUs (AMD EPYC)."]}}